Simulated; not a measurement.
{"formula": "C12H14N8S2", "space_group": "C2/c", "property": "band gap", "method": {"name": "HSE06, without phonons or spin–orbit coupling, but for the values that name the coupling", "program": "dft", "known_error": "In our tests on crystals of molecules or rare-gas atoms, HSE06's gap was 2 to 4.6 eV narrower than our G₀W₀'s and 3.8 narrower than one measured band gap, though 0.3 above one edge of absorption."}, "notes": ["Coordinates of k are in the reciprocal axes of the conventional cell."], "structure": {"cell": {"a": 17.781, "b": 7.473, "c": 13.661, "beta": 128.23}, "sites": [["C", "8f", 0.0023, 0.1065, 0.0851], ["C", "8f", 0.0798, 0.0998, 0.5382], ["C", "8f", 0.0829, -0.0066, 0.6245], ["C", "8f", 0.0891, 0.3777, 0.9647], ["C", "8f", 0.1443, 0.2902, 0.8399], ["C", "8f", 0.1715, 0.0139, 0.2573], ["H", "8f", 0.0033, 0.1883, 0.1515], ["H", "8f", 0.0227, 0.3012, 0.9147], ["H", "8f", 0.0798, 0.507, 0.9926], ["H", "8f", 0.1426, 0.1768, 0.5682], ["H", "8f", 0.1455, 0.3023, 0.0468], ["H", "8f", 0.1952, 0.1518, 0.287], ["H", "8f", 0.2296, 0.0635, 0.7722], ["N", "8f", 0.1159, 0.4091, 0.8852], ["N", "8f", 0.1232, 0.4255, 0.3524], ["N", "8f", 0.1531, 0.4464, 0.2879], ["N", "8f", 0.1675, 0.3794, 0.7778], ["S", "8f", 0.1507, 0.0628, 0.8659]], "relaxed_in": "r²SCAN+rVV10", "starting_structure": "a measured one from the Crystallography Open Database"}, "values": {"band_gap_eV": 4.74, "gap_type": "direct", "valence_top_at": "zone-boundary point k = (0.5, 0.5, 0)", "conduction_bottom_at": "zone-boundary point k = (0.5, 0.5, 0)", "least_direct_gap_eV": 4.74, "band_gap_with_spin_orbit_eV": 4.74}, "ground_state": {"method": "r²SCAN+rVV10", "program": "dft", "energy_above_hull_meV_per_atom": 277, "band_gap_eV": 3.9, "magnetic_order": "none"}, "notes_on_the_results": {"notes": ["Spin–orbit coupling doesn't change the gap in r²SCAN on this structure, and so is taken not to change HSE06's.", "The remaining notes are on the crystal's structure and ground state.", "Its volume ends 7% smaller than in the measured structure from which it began. The calculation leaves out thermal and zero-point expansion."]}, "run_times": {"this_property": ["HSE06 single point with band energies (72 atoms, 12 k-points, bands at 4 k-points): 51 s on 32 vCPUs (Intel Xeon).", "r²SCAN single point, 2 runs (72 atoms): 11 s (18 k-points) and 27 s (60 k-points) on 16 vCPUs (Intel Xeon).", "r²SCAN single point with band energies, 2 runs (72 atoms, 18 k-points): 16 s (bands at 51 k-points) and 36 s (bands at 24 k-points) on 16 vCPUs.", "r²SCAN+SOC single point with band energies (72 atoms, 18 k-points, with a search for the band edges over many further k-points): 19 s on 16 vCPUs (AMD EPYC).", "Together these used 56 vCPU-minutes.", "Of these, the runs added for a study of the band edges with spin–orbit coupling (methods run: r²SCAN, r²SCAN+SOC) used 29 vCPU-minutes.", "A calculation may also rest on runs that weren't added for it."]}}